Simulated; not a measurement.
{"formula": "NiRhGe", "space_group": "Pnma", "property": "relaxed structure and formation energy", "method": {"name": "r²SCAN", "program": "dft", "known_error": "On alloys and other crystals with few anions or none in our tests, it missed measured formation enthalpies by 0.05 eV per atom and volumes by 1.5% on average. Its competing phases and elements may have used any of our builds. Put on one zero, their energies agreed within 0.13 meV per atom in nine of ten, but about one magnetic run in fifty ended in another state."}, "notes": ["A learned potential took the relaxation's first steps, and DFT finished it. No distortion of lower symmetry was looked for, except any that an order of spins or orbitals brings, so the crystal may be unstable against one.", "The hull is built from a list of measured and predicted phases of these elements, in the same method. Most of those were relaxed by a learned potential and then loosely by DFT, which in a few left the potential's cell as it was.", "In our tests the cohesive energies of 22 transition metals missed by 0.4 eV per atom on average, and a compound carries its elements' errors in proportion.", "The states at the Fermi level are averaged over about 0.1 eV.", "The formation energy is relative to ferromagnetic fcc Ni, fcc Rh and diamond Ge."], "structure": {"cell": {"a": 5.718, "b": 3.742, "c": 7.175}, "sites": [["Ni", "4c", 0.1449, 0.25, 0.0576], ["Rh", "4c", 0.0405, 0.25, 0.683], ["Ge", "4c", 0.2457, 0.25, 0.375]], "relaxed_in": "r²SCAN", "before_relaxation": {"source": "a calculated one from the Open Quantum Materials Database", "space_group": "Pnma", "cell": {"a": 5.71, "b": 3.808, "c": 7.277}, "sites": [["Ni", "4c", 0.1486, 0.25, 0.0604], ["Rh", "4c", 0.038, 0.25, 0.6868], ["Ge", "4c", 0.2427, 0.25, 0.379]]}}, "values": {"formation_energy_eV_per_atom": -0.426, "energy_above_hull_meV_per_atom": 0, "cohesive_energy_eV_per_atom": 5.08, "band_gap_eV": 0.0, "states_at_fermi_level_per_eV_per_atom": 0.67, "unenhanced_sommerfeld_coefficient_mJ_per_K2_per_mol_of_atoms": 1.59, "density_g_per_cm3": 10.13, "volume_Å3_per_atom": 12.79, "magnetic_order": "none", "dimensions_of_bonding": 3, "is_polar": false, "nearest_neighbours_Å": {"Ni–Ge": 2.33, "Rh–Ge": 2.5}, "neighbours": {"Ni": "4 Ge (1 at 2.33, 1 at 2.35 and 2 at 2.37 Å), 2 Ni at 2.63 Å and 6 Rh (3 at 2.75, 2 at 2.84 and 1 at 2.85 Å) [distorted cuboctahedron]", "Rh": "5 Ge (1 at 2.50, 2 at 2.52 and 2 at 2.63 Å), 6 Ni (3 at 2.75, 2 at 2.84 and 1 at 2.85 Å) and 2 Rh at 3.02 Å", "Ge": "4 Ni (1 at 2.33, 1 at 2.35 and 2 at 2.37 Å) and 5 Rh (1 at 2.50, 2 at 2.52 and 2 at 2.63 Å)"}, "shortest_distances_of_other_pairs_Å": {"Ge–Ge": 3.38}, "lowest_mixture_of_other_formulas": [{"formula": "Ni5Rh3Ge4", "space_group": "Pm", "share_of_atoms": 0.8, "formation_energy_eV_per_atom": -0.388, "structure_is_from": "our own calculations"}, {"formula": "Rh2Ge", "space_group": "Pnma", "share_of_atoms": 0.2, "formation_energy_eV_per_atom": -0.468, "structure_is_from": "the Materials Project"}], "energy_above_that_mixture_meV_per_atom": -22}, "notes_on_the_results": {"notes": ["Learned potentials relaxed some other structures of this formula and put them higher, and DFT didn't calculate them. The nearest are in space groups Ima2 and P-62m, and are estimated to lie about 135 and 135 meV per atom higher.", "The relaxed crystal is itself among the listed phases, one from OQMD.", "No lower state came from starting with parallel or opposed spins."]}, "run_times": {"relaxation_and_ground_state": ["The learned potential PET-OMat, first guess at the structure, which DFT may not use (12 atoms): 7 s on 4 vCPUs (AMD EPYC).", "r²SCAN single point, 9 runs (12 atoms): from 10 s (200 k-points, light settings) to 35 s (200 k-points, spin-polarised, light settings) on 4 vCPUs (AMD EPYC), summing to 3.3 min.", "r²SCAN single point, 3 runs (spin-polarised, light settings): from 11 s (12 atoms, 200 k-points) to 26 s (24 atoms, 120 k-points) on 16 vCPUs (AMD EPYC), summing to 62 s.", "r²SCAN relaxation (12 atoms, 240 k-points, 5 steps): 11 s on 16 vCPUs (AMD EPYC).", "r²SCAN single point with band energies (12 atoms, 280 k-points, bands at 256 k-points): 13 s on 16 vCPUs (AMD EPYC).", "Together these used 37 vCPU-minutes."]}}